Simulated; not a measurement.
{"formula": "La8GeBi3Te4", "space_group": "R-3m", "property": "plasma frequency and Fermi velocity", "method": {"name": "r²SCAN+rVV10", "program": "The DFT code and BoltzTraP2 26.3.1", "known_error": "In our tests on 28 metals, its plasma frequencies missed the measured ones by 13% in the median and were mostly too high, most of all in the magnets Fe and FeSn, at 1.7 and 2.6 times the measured."}, "notes": ["BoltzTraP2 interpolated the bands from 288 irreducible k-points. The sums over the Fermi surface are at 300 K, without spin–orbit coupling. The plasma frequency is Drude's, unscreened. All electrons are taken to have one mean free path λ, which isn't calculated. Correlations that make electrons heavier are left out."], "values": {"plasma_frequency_eV": 3.41, "rms_fermi_velocity_1e5_m_per_s": 6.19, "resistivity_times_mean_free_path_1e-16_ohm_m2": 26.7, "lowest_plasma_frequency_eV": 3.4, "highest_plasma_frequency_eV": 3.43, "resistivity_times_mean_free_path_along_best_axis_1e-16_ohm_m2": 26.6, "resistivity_times_mean_free_path_along_worst_axis_1e-16_ohm_m2": 26.7}, "structure": {"cell": {"a": 9.215, "c": 22.506}, "sites": [["La", "6c", 0, 0, 0.2509], ["La", "18h", 0.1598, 0.8402, 0.0792], ["Ge", "3a", 0, 0, 0], ["Bi", "9e", 0.5, 0, 0], ["Te", "3b", 0, 0, 0.5], ["Te", "9d", 0.5, 0, 0.5]], "relaxed_in": "r²SCAN+rVV10", "starting_structure": "a calculated one from the Alexandria database"}, "ground_state": {"method": "r²SCAN+rVV10", "program": "dft", "energy_above_hull_meV_per_atom": 12, "magnetic_order": "none"}, "notes_on_the_results": {"notes": ["The plasma frequency is 3.40 eV in the ab plane and 3.43 along c, with a root mean square of 3.41. On their own k-mesh, these sums have 0.40 states per eV and atom at the Fermi level.", "The resistivity times λ is 26.7 × 10⁻¹⁶ Ω m² in the ab plane and 26.6 along c, with a harmonic mean of 26.7."]}, "run_times": {"this_property": ["r²SCAN+rVV10 single point with band energies, 7 runs (16 atoms, 108 k-points): from 16 s (bands at 19 k-points) to 91 s (bands at 320 k-points) on 16 vCPUs, summing to 6.9 min.", "BoltzTraP2, band interpolation and Boltzmann transport, 4 runs (16 atoms): from 2 s (4 bands, 19 irreducible k-points) to 3 s (6 bands, 288 irreducible k-points) on 4 vCPUs (Intel Xeon), summing to 11 s.", "Together these used 1.9 vCPU-hours."]}}